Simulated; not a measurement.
{"material": "amorphous Si₁₄Sb₁₂Se₄₈.₈Te₂₅.₂", "family": "chalcogenide glasses", "design": {"Ge": 0, "As": 0, "Sb": 12, "Si": 14, "Ga": 0, "chalcogens": {"Se": 66, "Te": 34}}, "nominal_atomic_percent": {"Si": 14, "Sb": 12, "Se": 48.84, "Te": 25.16}, "method": "One small cell of this glass, which a learned potential quenched from the melt. r²SCAN-D3 in the DFT code relaxed the atoms without spin, in a cell whose volume the potential had set, and HSE06 was run on the result. A gap lies between a cell's highest filled and lowest empty levels at Γ. The gap without tail states leaves about four orbitals per hundred atoms out of each band. The formation energy is from the elements' crystals, with no correction. The quench is many orders of magnitude faster than any real melt's, and the glass has no hydrogen or pores, so a deposited film may be denser or lighter. This composition may crystallise or unmix when it is really melted. In tests r²SCAN-D3 lowered the potential's resting cells by 20 to 75 meV/atom, so the potential's structures are approximate. No glass with Sb and without Ge was compared with measurements. In such selenides this potential has given Sb four Se at 2.72 Å, where measured Ge–Ga–Sb–Se glasses have three at 2.58 Å, so this network may be its artefact.", "check_against_measurements": "None of these values has been checked against measurements.", "atoms_in_the_cell": {"Sb": 10, "Se": 39, "Si": 11, "Te": 20}, "shows_crystalline_order": false, "formation_energy_ev_per_atom": -0.181, "relaxation": {"converged": true, "steps": 27, "energy_change_ev": -3.495, "largest_force_left_ev_per_angstrom": 0.054}, "structure_from_the_learned_potential": {"cubic_cell_side_angstrom": 13.856, "positions_angstrom": {"Sb": [[1.65, 4.142, 10.296], [11.124, 3.711, 5.203], [6.972, 1.494, 10.537], [13.036, 5.755, 2.946], [5.605, 1.262, 4.075], [5.183, 6.195, 6.674], [1.663, 10.711, 12.752], [13.401, 12.26, 6.027], [6.518, 11.041, 10.855], [4.562, 11.184, 3.54]], "Se": [[2.903, 7.743, 0.738], [3.633, 4.079, 13.672], [13.331, 13.618, 3.586], [12.6, 13.122, 8.466], [4.971, 3.243, 10.499], [1.771, 11.839, 10.384], [8.951, 1.667, 4.694], [7.47, 6.842, 5.595], [4.141, 0.823, 7.785], [4.339, 9.416, 11.607], [13.185, 5.052, 9.438], [2.108, 12.022, 6.568], [10.438, 2.401, 8.866], [6.139, 3.762, 6.967], [6.435, 12.678, 4.509], [4.432, 11.99, 0.898], [0.233, 8.673, 12.019], [1.804, 4.815, 3.01], [4.449, 9.292, 5.651], [11.999, 3.366, 2.776], [9.794, 6.214, 8.535], [6.092, 7.067, 8.946], [10.564, 6.915, 2.15], [0.183, 5.456, 13.458], [2.957, 6.466, 10.983], [3.127, 0.653, 3.471], [2.302, 8.726, 8.477], [5.044, 5.398, 2.833], [8.869, 12.437, 9.966], [13.418, 11.992, 0.015], [12.999, 2.188, 6.202], [6.018, 1.407, 1.504], [0.888, 8.718, 5.069], [5.16, 11.176, 8.631], [12.534, 8.895, 8.641], [2.536, 4.168, 7.826], [8.818, 9.515, 7.806], [0.604, 2.065, 0.806], [12.618, 5.89, 5.486]], "Si": [[11.542, 0.989, 7.434], [1.605, 4.131, 0.877], [1.68, 7.07, 12.742], [4.443, 3.033, 8.295], [3.373, 10.326, 9.746], [2.389, 9.765, 6.433], [12.248, 3.105, 10.135], [4.033, 0.307, 1.413], [10.354, 8.376, 9.05], [4.419, 6.031, 0.708], [7.994, 7.384, 7.729]], "Te": [[6.274, 6.753, 12.99], [6.399, 9.112, 2.871], [7.473, 9.601, 0.426], [11.657, 9.08, 1.499], [10.357, 10.817, 3.227], [10.609, 11.397, 11.472], [5.418, 13.448, 11.886], [11.132, 3.534, 12.377], [10.148, 0.881, 1.569], [7.813, 4.618, 13.766], [12.428, 9.448, 6.075], [10.787, 0.856, 12.75], [6.67, 0.39, 7.958], [2.472, 0.883, 13.331], [0.269, 1.458, 10.309], [0.566, 11.742, 2.347], [8.878, 12.14, 1.294], [9.851, 13.575, 5.962], [7.616, 5.159, 2.599], [9.97, 8.706, 11.528]]}}, "structure_relaxed_by_dft": {"cubic_cell_side_angstrom": 13.856, "positions_angstrom": {"Sb": [[1.771, 4.255, 10.491], [11.272, 3.793, 5.234], [7.301, 1.6, 10.143], [13.511, 5.812, 3.121], [5.149, 1.055, 4.026], [5.32, 6.472, 6.834], [1.972, 10.883, 12.756], [13.113, 11.944, 5.898], [6.61, 11.318, 10.869], [4.231, 11.004, 3.224]], "Se": [[3.055, 7.522, 1.118], [3.74, 3.892, 13.819], [12.965, 12.584, 3.356], [12.304, 13.452, 8.875], [5.457, 3.487, 10.405], [1.633, 11.632, 10.312], [9.031, 1.67, 4.463], [7.576, 7.048, 5.559], [3.964, 1.12, 7.917], [4.116, 9.432, 11.735], [13.327, 5.171, 9.677], [1.82, 11.906, 6.351], [10.579, 2.828, 8.505], [6.144, 3.986, 6.776], [5.84, 12.502, 4.623], [4.819, 11.833, 0.708], [0.308, 8.747, 12.921], [1.729, 4.119, 3.142], [4.545, 9.426, 5.64], [11.627, 4.038, 2.659], [10.178, 6.459, 8.442], [6.557, 7.375, 8.977], [11.094, 7.837, 3.503], [0.25, 5.264, 13.679], [2.822, 6.525, 11.231], [2.845, 0.394, 2.941], [2.479, 8.61, 8.417], [5.263, 5.077, 3.146], [8.73, 12.453, 9.728], [13.232, 12.078, 13.59], [12.915, 1.717, 5.739], [5.955, 1.381, 1.517], [1.131, 8.464, 5.046], [5.129, 11.274, 8.724], [12.919, 9.18, 8.637], [2.782, 4.63, 8.112], [9.332, 9.66, 7.412], [0.764, 1.72, 0.386], [13.176, 5.562, 5.704]], "Si": [[11.46, 1.055, 7.342], [1.657, 3.742, 0.913], [1.699, 6.983, 13.17], [4.611, 3.267, 8.296], [3.39, 10.256, 9.762], [2.488, 9.711, 6.415], [12.271, 3.174, 10.054], [4.102, 0.095, 1.065], [10.738, 8.631, 8.911], [4.482, 5.745, 1.084], [8.347, 7.577, 7.607]], "Te": [[6.369, 6.367, 13.208], [6.141, 8.891, 2.91], [7.345, 8.762, 0.469], [10.987, 9.308, 1.518], [9.56, 11.174, 2.919], [10.314, 11.672, 11.632], [5.809, 13.823, 11.892], [11.17, 3.573, 12.249], [9.876, 1.256, 1.761], [7.983, 4.218, 0.299], [12.623, 8.948, 5.966], [9.938, 1.135, 12.619], [6.465, 0.515, 7.631], [2.769, 0.771, 12.85], [0.093, 1.268, 9.939], [13.747, 10.767, 1.784], [8.084, 13.037, 1.529], [9.513, 13.72, 6.205], [7.855, 5.111, 2.845], [10.027, 8.917, 11.297]]}}, "run_times": ["a learned potential's quench at 0.5 K/ps in LAMMPS, 4 melts to a run, 4 runs (399 to 401 atoms): 5,212 to 5,299 s each on 4 vCPUs (AMD EPYC).", "a learned potential's quench of 6 small cells in LAMMPS (80 atoms): 207 s on 4 vCPUs (AMD EPYC).", "r²SCAN-D3 relaxation, 6 runs (77 to 80 atoms): 150 to 338 s each on 16 vCPUs (AMD EPYC, Intel Xeon).", "r²SCAN-D3 single point, 6 runs (77 to 80 atoms): 11 to 36 s each on 16 vCPUs (AMD EPYC, Intel Xeon).", "HSE06 single point, 6 runs (77 to 80 atoms): 40 to 112 s each on 16 vCPUs (Intel Xeon)."]}